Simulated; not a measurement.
{"formula": "Mg2Ag8Au", "space_group": "C2/m", "property": "Mössbauer parameters", "of": {"nucleus": "197Au"}, "method": {"name": "r²SCAN", "program": "dft", "known_error": "Those of linear gold(I) were 11 to 38% too small, and those of square-planar gold(III) up to 1.9 mm/s off, most of all where the measured one is near zero."}, "notes": ["Spin–orbit coupling is left out, which can move the gradients at and beside Au. In our tests it moved some heavy elements' by next to nothing, and Bi's in Bi₂Se₃ by over half."], "structure": {"cell": {"a": 14.815, "b": 4.123, "c": 6.553, "beta": 106.13}, "sites": [["Mg", "4i", 0.2766, 0, 0.3508], ["Ag", "4i", 0.0926, 0, 0.4524], ["Ag", "4i", 0.1796, 0, 0.9074], ["Ag", "4i", 0.3604, 0, 0.8146], ["Ag", "4i", 0.4571, 0, 0.2738], ["Au", "2a", 0, 0, 0]], "relaxed_in": "r²SCAN", "starting_structure": "a calculated one from the Alexandria database"}, "values": {"sites": {"Au": {"isomer_shift_mm_per_s": null, "quadrupole_splitting_mm_per_s": 0.38, "Vzz_1e21_V_per_m2": 3.53, "asymmetry": 0.1, "Vzz_axis": "along b"}}}, "ground_state": {"method": "r²SCAN", "program": "dft", "energy_above_hull_meV_per_atom": 59, "magnetic_order": "none"}, "notes_on_the_results": {"notes": ["The parameters are for atoms at rest. Velocities are for the γ ray of 77.3 keV. The splitting has the sign of eQVzz, for the ground level's tabulated quadrupole moment Q of +547 mb (Stone, IAEA, INDC(NDS)-0833, 2021).", "At Au the isomer shift comes out as +1.55 mm/s.", "At Au, a coarser mesh of k-points changes the quadrupole splitting by 0.05 mm/s.", "By Löwdin's projections in the DFT code, Au's d orbitals hold 9.82 electrons, and dxy + dx²−y² − (dxz + dyz)/2 − dz² is 0.00, with z along the axis of Vzz. These counts move charge from anions to cations, so they compare only between sites with like neighbours, and to about 0.03 electron. A positive imbalance makes Vzz more positive, but uneven p orbitals, which aren't counted, often outweigh it.", "The isomer shift is against a source in Pt, from the density at the nucleus by a straight line that is fitted to the measured shifts of 12 sites. It misses those by nearly a fifth of their range, so the shift isn't given as a value."]}, "run_times": {"this_property": ["r²SCAN single point with electric field gradients (11 atoms, 1,080 k-points): 43 s on 16 vCPUs (Intel Xeon).", "r²SCAN single point with electric field gradients on a coarser k-mesh as a check (11 atoms, 450 k-points): 89 s on 4 vCPUs (Intel Xeon).", "r²SCAN single point (11 atoms, 450 k-points): 38 s on 16 vCPUs (Intel Xeon).", "Together these used 28 vCPU-minutes."]}}